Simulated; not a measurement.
{"formula": "Ca8BiSb5", "space_group": "I-4", "property": "band gap", "method": {"name": "HSE06, without phonons or spin–orbit coupling", "program": "dft", "known_error": "In our tests HSE06 closed several narrow gaps, of up to 0.3 eV, and an optical one of 0.75 eV. A zero can also be false where the real crystal has a lower symmetry."}, "caution": "The crystal's structure or ground state is in some doubt; see the notes after the results.", "values": {"band_gap_eV": 0.0, "band_gap_with_spin_orbit_eV": null}, "structure": {"cell": {"a": 9.467, "c": 9.431}, "sites": [["Ca", "8g", 0.0745, 0.1783, 0.3048], ["Ca", "8g", 0.0752, 0.3284, 0.9499], ["Bi", "2a", 0, 0, 0], ["Sb", "2c", 0, 0.5, 0.25], ["Sb", "8g", 0.127, 0.2506, 0.6276]], "relaxed_in": "r²SCAN+rVV10", "starting_structure": "a calculated one from the Alexandria database"}, "ground_state": {"method": "r²SCAN+rVV10", "program": "dft", "energy_above_hull_meV_per_atom": 22, "band_gap_eV": 0.0, "band_gap_with_spin_orbit_eV": 0.0, "magnetic_order": "none"}, "notes_on_the_results": {"notes": ["HSE06 with spin–orbit coupling wasn't run, since so plain a metal would have no gap with it either.", "The remaining notes are on the crystal's structure and ground state.", "The ground state's Fermi level lies about 0.7 eV below a gap of about 1.3 eV, with 2 holes between them for every 14 atoms.", "Spin–orbit coupling takes the ground state's density of states at the Fermi level from 0.69 to 0.49 per eV per atom. So large a change may come from a sharp peak, and is then unreliable."]}, "run_times": {"this_property": ["HSE06 single point with band energies (14 atoms, 32 k-points, bands at 3 k-points): 73 s on 16 vCPUs (Intel Xeon)."]}}